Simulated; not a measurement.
{"material": "amorphous SiO₂/largely crystalline HfO₂ with an oxide layer of 75% Li and 25% Eu", "family": "dipole layers between amorphous silica and largely crystalline hafnia", "design": {"dopant": "Li", "codopant": "Eu", "share": 25}, "added_cations_1e14_per_cm2": {"Eu": 1.81, "Li": 5.44}, "method": "Learned potentials made this structure. NEP89 quenched the two films, and PET-MAD relaxed them, and then, with every mass set to 25 u, melted the middle of the stack at 5000 K, held it at 3200 K for 4.5 ps, cooled it to 1400 K in 9 ps and then to 100 K, and relaxed it. r²SCAN in VASP at 420 eV (PAW, Γ point, dipole correction) then relaxed it for up to 12 steps, towards 0.12 eV/Å. Atoms tagged 0 stayed where the potentials put them, and those tagged 2 moved as one body. A threshold shift is the vacuum step of a blank, which is the same stack with a layer of HfO₂, less this stack's. The learned potential is poor for open 4f shells, so it melted Y in place of Eu, and only the DFT relaxation tells the two apart. There Eu is trivalent, with its 4f electrons held in the core, so their levels are left out of the gap. Our DFT code has no PAW file of Eu, Gd or Yb with 4f in the core, so VASP calculated these cells. The undoped ones are our DFT code's.", "check_against_measurements": "This method missed its check: for six elements, differences between mean shifts were 0.32 V off, where 0.25 was allowed and predicting no change gives 0.44. That supports a large change's direction, and not its size. The other quantities are unchecked. No measured shift was compared for Eu. No measured shift was compared for Li.", "limits": "There is no silicon channel, gate metal or fixed charge, and the layer was put at the interface by hand. The potentials have no explicit long-range electrostatics. PET-MAD's energies favour large dipoles more than r²SCAN's do, so it probably exaggerates differences between layers. The slab's free faces can set its gap. The melt's height is fixed by an assumed volume for each oxide, which the added thickness mostly repeats.", "note": "This is one small glass. Its step scatters from glass to glass by 0.6 to 1.2 V, depending on the layer, so only the mean of many is a prediction. A state's shares are of its weight inside VASP's PAW spheres, and another division would give other shares.", "zero_of_the_shifts": "The blank only adds HfO₂ to HfO₂, which should shift nothing, yet its vacuum step lies 0.26 ± 0.05 V from that of the stack with no layer, for an unknown cause. So the zero of these shifts is unsure by about that much, and those from the blank were mostly more negative than the measured ones.", "threshold_shift_of_all_cells_V": {"mean": -0.708, "standard_error": 0.075, "cells": 128, "mean_from_the_stack_with_no_layer": -0.443}, "r2SCAN": {"vacuum_step_hafnia_less_silica_eV": -1.02, "slab_gap_eV": 4.151, "highest_filled_state_shares": {"O": 0.96, "Si": 0.01, "Hf": 0.01, "Li": 0.0, "Eu": 0.0}, "lowest_empty_state_shares": {"O": 0.17, "Si": 0.01, "Hf": 0.8, "Li": 0.0, "Eu": 0.01}, "threshold_shift_V": -0.442, "largest_force_left_eV_per_angstrom": 0.077, "dopants": {"Eu": {"effective_coordination_number": 4.43, "oxygen_bond_angstrom": 2.25, "share_of_its_oxygens_on_Si": 0.78, "share_of_its_oxygens_on_Hf": 0.44}, "Li": {"effective_coordination_number": 2.94, "oxygen_bond_angstrom": 1.927, "share_of_its_oxygens_on_Si": 0.69, "share_of_its_oxygens_on_Hf": 0.5}}, "Si_O_Si_bridges": 38, "oxygens_on_one_Si": 19, "O_O_bonds": 0}, "structure_from_the_learned_potentials": {"cell_angstrom": [10.5, 10.5, 28.0], "elements": "O Si O O O O O O O O O O O Si Si Si O O Si Si O O O O Si Si O Si Si O Si O Si O O O O Si O Si Si O O O Si O O O O O Si O O O O O O O Si O Si O Si O O Si Si Si Si O O O Hf O O Hf Hf O O O O O O O O O O O O Hf O O O Hf O Hf O O O O O O Hf O Hf O O Hf Hf Hf O O Hf O O O Hf Hf O O O O Hf O Hf Hf O Hf O Hf O Hf O O Hf Hf O O O Hf O O O Hf Li Li Li Eu O O O Eu Li O Li O O Li", "tags": "01100111000100001100110111110001100100111000001010010110000111100011001111121122222111212221111211212221112211212222112211212122112221122211121211111111111111", "positions_angstrom": [[9.02, 7.674, 6.151], [3.241, 3.512, 14.962], [3.751, 7.95, 10.354], [6.569, 7.898, 8.761], [5.704, 0.952, 7.803], [4.089, 6.844, 12.793], [3.872, 6.924, 15.435], [2.837, 1.498, 9.966], [7.184, 9.766, 6.213], [5.627, 4.313, 5.585], [6.888, 3.154, 7.47], [8.638, 2.321, 11.67], [9.786, 10.264, 6.111], [10.114, 6.482, 6.489], [3.222, 9.884, 6.431], [6.782, 3.162, 5.842], [4.614, 4.136, 14.641], [7.038, 10.063, 10.274], [4.653, 4.762, 6.851], [9.652, 3.538, 6.126], [5.551, 6.054, 10.492], [0.259, 10.335, 12.498], [3.261, 10.345, 7.983], [5.774, 2.543, 9.862], [4.746, 7.239, 11.369], [2.175, 7.896, 9.851], [1.785, 9.509, 9.832], [0.887, 1.218, 12.781], [9.175, 4.836, 8.748], [6.327, 1.685, 5.351], [5.993, 0.391, 6.279], [5.985, 8.201, 11.865], [3.332, 7.634, 14.083], [0.166, 2.249, 5.984], [3.303, 5.57, 6.426], [2.696, 3.644, 16.598], [5.41, 5.811, 7.817], [2.508, 6.942, 6.843], [7.847, 9.608, 12.855], [6.617, 9.749, 11.851], [7.815, 8.762, 9.497], [2.224, 7.022, 8.436], [3.272, 8.268, 6.351], [9.987, 6.098, 8.081], [8.67, 9.215, 6.642], [1.891, 0.118, 5.81], [8.647, 8.012, 10.623], [4.352, 3.371, 7.687], [5.479, 8.307, 17.234], [10.084, 5.055, 5.679], [0.534, 0.724, 6.513], [9.776, 4.293, 10.135], [1.067, 7.062, 6.132], [2.522, 1.387, 12.574], [5.466, 0.303, 12.289], [8.748, 9.251, 8.263], [8.274, 3.358, 5.27], [9.363, 3.619, 7.709], [5.638, 2.512, 8.276], [3.285, 3.748, 11.256], [8.994, 9.574, 15.67], [1.205, 7.274, 10.927], [9.807, 3.345, 11.433], [4.597, 10.316, 5.711], [0.81, 0.624, 8.143], [6.348, 6.304, 9.016], [2.479, 2.449, 11.277], [0.456, 3.769, 14.028], [2.168, 0.381, 9.033], [7.698, 5.417, 9.012], [0.228, 2.112, 13.972], [0.746, 2.343, 11.355], [0.087, 6.75, 15.193], [9.341, 6.816, 13.64], [9.074, 8.998, 17.226], [2.046, 0.692, 22.298], [1.878, 10.086, 18.633], [8.841, 0.662, 15.68], [3.795, 7.091, 22.729], [3.795, 9.898, 22.67], [7.294, 9.9, 22.678], [7.297, 1.841, 22.728], [3.796, 4.649, 22.675], [7.339, 0.684, 18.156], [7.26, 8.757, 19.066], [9.348, 6.399, 17.017], [9.036, 4.695, 20.722], [5.25, 0.499, 16.538], [9.044, 7.416, 20.914], [9.045, 0.694, 22.3], [5.544, 9.943, 20.716], [6.544, 1.484, 14.532], [2.071, 3.855, 13.923], [5.548, 9.862, 18.493], [0.302, 0.802, 18.398], [2.046, 5.943, 22.302], [10.214, 8.826, 14.978], [4.055, 5.822, 18.285], [9.034, 9.944, 20.716], [2.194, 9.062, 17.005], [7.293, 4.651, 22.683], [5.544, 4.695, 20.721], [5.547, 0.694, 22.302], [7.36, 3.513, 19.172], [7.416, 7.487, 17.092], [3.78, 8.695, 19.099], [3.795, 1.839, 22.728], [0.296, 3.28, 21.202], [7.267, 1.801, 16.41], [2.158, 4.714, 18.355], [2.043, 4.691, 20.72], [7.104, 5.857, 18.274], [3.797, 8.529, 21.199], [2.046, 2.164, 20.91], [5.546, 7.416, 20.916], [2.043, 9.94, 20.715], [3.482, 7.553, 17.315], [8.877, 4.578, 18.178], [0.293, 9.898, 22.668], [0.296, 7.091, 22.728], [3.677, 0.683, 18.598], [0.292, 4.063, 18.785], [0.296, 8.528, 21.198], [1.668, 6.391, 17.397], [7.296, 3.284, 21.205], [9.13, 10.299, 18.722], [7.297, 7.092, 22.73], [3.796, 3.28, 21.202], [0.284, 8.82, 19.171], [5.638, 4.547, 18.661], [0.297, 1.84, 22.727], [9.044, 5.945, 22.305], [5.548, 2.166, 20.916], [3.924, 9.18, 14.133], [4.832, 0.5, 14.392], [5.546, 5.944, 22.306], [9.046, 2.168, 20.914], [0.294, 4.649, 22.673], [7.545, 8.857, 15.38], [4.003, 2.075, 17.262], [3.759, 3.38, 19.005], [2.045, 7.414, 20.912], [3.473, 1.827, 15.157], [7.295, 8.533, 21.202], [4.963, 4.076, 10.773], [8.242, 1.097, 13.454], [0.15, 7.471, 17.975], [7.298, 7.455, 13.766], [6.824, 6.409, 15.526], [5.679, 3.107, 17.181], [1.72, 7.345, 14.054], [10.26, 8.258, 12.142], [4.845, 1.004, 10.555], [10.218, 4.29, 12.677], [5.219, 5.595, 15.347], [0.054, 4.729, 15.221], [8.452, 3.343, 16.758], [7.4, 1.747, 10.486]]}, "structure_after_r2SCAN": {"cell_angstrom": [10.5, 10.5, 28.0], "elements": "O Si O O O O O O O O O O O Si Si Si O O Si Si O O O O Si Si O Si Si O Si O Si O O O O Si O Si Si O O O Si O O O O O Si O O O O O O O Si O Si O Si O O Si Si Si Si O O O Hf O O Hf Hf O O O O O O O O O O O O Hf O O O Hf O Hf O O O O O O Hf O Hf O O Hf Hf Hf O O Hf O O O Hf Hf O O O O Hf O Hf Hf O Hf O Hf O Hf O O Hf Hf O O O Hf O O O Hf Li Li Li Eu O O O Eu Li O Li O O Li", "tags": "01100111000100001100110111110001100100111000001010010110000111100011001111121122222111212221111211212221112211212222112211212122112221122211121211111111111111", "positions_angstrom": [[9.02, 7.674, 6.151], [3.365, 3.631, 14.73], [3.8, 7.996, 10.257], [6.569, 7.898, 8.761], [5.704, 0.952, 7.803], [4.106, 6.901, 12.704], [3.98, 6.989, 15.317], [2.831, 1.538, 9.909], [7.184, 9.766, 6.213], [5.627, 4.313, 5.585], [6.888, 3.154, 7.47], [8.667, 2.289, 11.614], [9.786, 10.264, 6.111], [10.114, 6.482, 6.489], [3.222, 9.884, 6.431], [6.782, 3.162, 5.842], [4.714, 4.254, 14.295], [7.091, 10.095, 10.214], [4.653, 4.762, 6.851], [9.652, 3.538, 6.126], [5.582, 6.066, 10.495], [0.35, 10.446, 12.421], [3.261, 10.345, 7.983], [5.801, 2.549, 9.86], [4.771, 7.291, 11.295], [2.205, 7.897, 9.837], [1.789, 9.509, 9.832], [0.997, 1.303, 12.755], [9.175, 4.836, 8.748], [6.327, 1.685, 5.351], [5.993, 0.391, 6.279], [5.996, 8.269, 11.77], [3.4, 7.712, 13.99], [0.166, 2.249, 5.984], [3.303, 5.57, 6.426], [2.871, 3.796, 16.378], [5.41, 5.811, 7.817], [2.508, 6.942, 6.843], [7.898, 9.659, 12.78], [6.663, 9.79, 11.787], [7.823, 8.75, 9.49], [2.224, 7.022, 8.436], [3.272, 8.268, 6.351], [9.987, 6.098, 8.081], [8.67, 9.215, 6.642], [1.891, 0.118, 5.81], [8.637, 7.99, 10.623], [4.352, 3.371, 7.687], [5.582, 8.4, 17.077], [10.084, 5.055, 5.679], [0.534, 0.724, 6.513], [9.776, 4.304, 10.134], [1.067, 7.062, 6.132], [2.623, 1.488, 12.485], [5.523, 0.359, 12.214], [8.748, 9.251, 8.263], [8.274, 3.358, 5.27], [9.363, 3.619, 7.709], [5.638, 2.512, 8.276], [3.297, 3.851, 11.082], [9.041, 9.618, 15.445], [1.283, 7.252, 10.936], [9.811, 3.352, 11.422], [4.597, 10.316, 5.711], [0.81, 0.624, 8.143], [6.348, 6.304, 9.016], [2.508, 2.546, 11.183], [0.54, 3.834, 13.986], [2.168, 0.381, 9.033], [7.698, 5.417, 9.012], [0.384, 2.172, 13.984], [0.791, 2.435, 11.346], [0.19, 6.813, 15.135], [9.424, 6.774, 13.62], [9.184, 9.068, 17.007], [2.16, 0.785, 22.065], [1.984, 10.18, 18.411], [8.866, 0.707, 15.458], [3.909, 7.184, 22.496], [3.909, 9.991, 22.437], [7.408, 9.993, 22.445], [7.41, 1.934, 22.495], [3.909, 4.742, 22.442], [7.449, 0.759, 17.946], [7.379, 8.849, 18.851], [9.448, 6.474, 16.902], [9.149, 4.788, 20.489], [5.347, 0.592, 16.379], [9.158, 7.509, 20.681], [9.158, 0.787, 22.067], [5.658, 10.036, 20.483], [6.599, 1.6, 14.382], [2.14, 3.968, 13.744], [5.656, 9.968, 18.284], [0.404, 0.881, 18.174], [2.159, 6.036, 22.069], [10.255, 8.883, 14.724], [4.165, 5.904, 18.104], [9.148, 10.037, 20.483], [2.312, 9.135, 16.804], [7.407, 4.744, 22.45], [5.658, 4.788, 20.488], [5.66, 0.786, 22.069], [7.459, 3.581, 18.948], [7.515, 7.566, 16.97], [3.879, 8.804, 18.895], [3.909, 1.932, 22.495], [0.41, 3.372, 20.969], [7.363, 1.904, 16.23], [2.279, 4.801, 18.162], [2.157, 4.784, 20.487], [7.238, 5.946, 18.161], [3.911, 8.622, 20.966], [2.16, 2.257, 20.677], [5.659, 7.509, 20.684], [2.156, 10.032, 20.482], [3.594, 7.641, 17.167], [8.99, 4.646, 18.0], [0.407, 9.991, 22.435], [0.41, 7.184, 22.495], [3.753, 0.787, 18.378], [0.413, 4.141, 18.589], [0.41, 8.621, 20.965], [1.769, 6.484, 17.252], [7.409, 3.377, 20.972], [9.25, 10.371, 18.492], [7.411, 7.185, 22.497], [3.91, 3.373, 20.969], [0.393, 8.921, 18.952], [5.765, 4.647, 18.451], [0.411, 1.932, 22.494], [9.158, 6.038, 22.072], [5.662, 2.259, 20.683], [3.992, 9.255, 14.016], [4.921, 0.573, 14.274], [5.66, 6.037, 22.073], [9.159, 2.261, 20.681], [0.408, 4.742, 22.44], [7.609, 8.842, 15.22], [4.11, 2.196, 17.07], [3.878, 3.467, 18.788], [2.159, 7.506, 20.679], [3.609, 1.956, 14.98], [7.409, 8.626, 20.969], [5.055, 4.082, 10.853], [8.275, 1.146, 13.322], [0.247, 7.479, 17.891], [7.334, 7.349, 13.623], [6.879, 6.406, 15.484], [5.782, 3.22, 16.956], [1.793, 7.419, 13.992], [10.332, 8.328, 12.146], [4.832, 1.046, 10.546], [10.154, 4.279, 12.699], [5.267, 5.616, 15.251], [0.227, 4.807, 15.196], [8.572, 3.424, 16.564], [7.464, 1.686, 10.37]]}, "run_times": ["melt and quench of 2 cells with the learned potential PET-MAD, 64 runs (158 atoms): 2,385 to 8,023 s each on 4 vCPUs (AMD EPYC, Intel Xeon).", "r²SCAN relaxation in VASP, 128 runs (158 atoms): 841 to 3,343 s each on 16 vCPUs (AMD EPYC, Intel Xeon).", "HSE06 single point in VASP, 4 runs (158 atoms): 1,158 to 1,667 s each on 16 vCPUs (AMD EPYC, Intel Xeon)."]}